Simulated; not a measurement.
{"formula": "SnGe3Br8", "space_group": "R-3m", "property": "spin–orbit splittings at the band edges", "method": {"name": "r²SCAN with spin–orbit coupling", "program": "dft", "known_error": "In our tests on 11 semiconductors with no atom heavier than tellurium, r²SCAN's split-off energies were typically 5% under the measured ones (in Carrier and Wei, arXiv:cond-mat/0403409), while its gaps are usually too narrow, and its spin splittings have had only one test against measurement (Sakano et al., arXiv:1205.3005)."}, "notes": ["The bands, and so the gap, were made self-consistent with spin–orbit coupling, with no atom moved.", "The crystal has an inversion, which with time reversal keeps every level twofold, so no band's spins are split.", "Coordinates of k are in the reciprocal axes of the conventional cell.", "The remaining notes are on the crystal's structure and ground state.", "The gap of a halide in r²SCAN+rVV10 is typically 25 to 35% too narrow, by our tests."], "values": {"r²SCAN_gap_without_the_coupling_eV": 2.16, "r²SCAN_gap_with_the_coupling_eV": 2.14, "valence_top_at": "near k = (0.21, 0.4, 1)", "conduction_bottom_at": "zone-boundary point k = (0, 0, 1.5)", "valence_spin_splitting_meV": 0, "valence_spin_splitting_coefficient_α_eV_Å": 0, "conduction_spin_splitting_meV": 0, "conduction_spin_splitting_coefficient_α_eV_Å": 0}, "structure": {"cell": {"a": 8.143, "c": 19.095}, "sites": [["Sn", "3a", 0, 0, 0], ["Ge", "9e", 0.5, 0, 0], ["Br", "6c", 0, 0, 0.25], ["Br", "18h", 0.1585, 0.8415, 0.581]], "relaxed_in": "r²SCAN+rVV10", "starting_structure": "a calculated one from the Alexandria database"}, "ground_state": {"method": "r²SCAN+rVV10", "program": "dft", "energy_above_hull_meV_per_atom": 32, "magnetic_order": "none"}, "notes_on_the_results": {"notes": ["Without the coupling, neither edge is a threefold level that lies clear of the other bands, so no split-off energy is given.", "The remaining notes are on the crystal's structure and ground state.", "The crystal's relaxation began in space group C2/m with 12 atoms in the primitive cell, and ended within 0.03 Å of the higher symmetry of space group R-3m."]}, "run_times": {"this_property": ["r²SCAN single point, 2 runs (12 atoms): 4 s (3×3×3 k-mesh) and 7 s (5×5×5 k-mesh) on 4 vCPUs (Intel Xeon).", "r²SCAN single point with band energies, 2 runs (12 atoms, 3×3×3 k-mesh): 13 s (bands at 25 k-points) and 14 s (bands at 43 k-points) on 4 vCPUs (Intel Xeon).", "r²SCAN+SOC single point with band energies (12 atoms, 3×3×3 k-mesh, with a search for the band edges over many further k-points): 9 s on 16 vCPUs (Intel Xeon).", "Together these used 4.9 vCPU-minutes."]}}